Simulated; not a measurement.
{"formula": "TbPdAs", "space_group": "Pnma", "property": "optical response and colour of a metal", "method": {"name": "r²SCAN", "program": "our DFT code", "known_error": "In our tests on 21 metals, its reflectance near 633 nm missed the measured one by 4 percentage points in the median, but by 19 to 28 in copper, TiN and AuAl₂, and in an earlier test by 38 in VN."}, "notes": ["The spectrum is that of independent particles, without local fields or spin–orbit coupling. The free electrons' damping isn't calculated, but taken as 0.1 eV. The transitions between bands are smeared by 0.1 eV, and their lifetimes, which would smooth peaks and dips, are left out.", "A reflectance is a flat surface's at normal incidence, and the colour is that of its mirror reflection in daylight. They and ε are means over polarisations. The film is free-standing and has that mean ε, and the sunlight is AM1.5G. The sphere is far smaller than the wavelength, and a value for a range is a mean over photon energy.", "The 4f electrons of Tb are held in the core, so every transition from or to them is missing.", "The remaining notes are on the crystal's structure and ground state.", "Tb is calculated as trivalent, with its 4f electrons held in the core, so their moment and levels are left out. Its PAW file is pslibrary's, regenerated with an added f projector that was set by agreement with VASP."], "caution": "Some of these results are doubtful; see the notes after them.", "values": {"unscreened_plasma_energy_of_free_electrons_eV": null, "polarisation_of_plasmon_and_onset": "none, as they are those of the mean ε", "lowest_plasmon_eV": null, "interband_onset_eV": null, "reflectance_percent": {"450 nm": 45, "550 nm": 47, "633 nm": 47, "650 nm": 47}, "permittivity_at_633_nm": {"ε1": 14, "ε2": 18}, "interband_ε2": {"0.5 eV": 7.4, "0.75 eV": 7.9, "1 eV": 13, "1.25 eV": 12, "1.5 eV": 14, "2 eV": 18, "3 eV": 14, "5 eV": 9.0}, "colour_CIELAB": {"L*": 74, "a*": 0, "b*": 2, "C*": 2}, "sunlight_absorbed_by_an_opaque_piece_percent": 55, "daylight_through_a_10_nm_film_percent": 24, "width_of_hyperbolic_range_eV": 0.0, "absorption_of_a_small_sphere_in_water_um2_per_um3": {"400 to 700 nm": 11, "700 to 1350 nm": 2.8}, "mean_interband_ε2_from_800_to_2500_nm": 11}, "structure": {"cell": {"a": 7.083, "b": 4.133, "c": 7.91}, "sites": [["Tb", "4c", 0.0297, 0.25, 0.1936], ["Pd", "4c", 0.144, 0.25, 0.5631], ["As", "4c", 0.2488, 0.25, 0.8811]], "relaxed_in": "r²SCAN", "starting_structure": "a calculated one from the Materials Project"}, "ground_state": {"method": "r²SCAN", "program": "our DFT code", "energy_above_hull_meV_per_atom": 0, "magnetic_order_without_4f_moments": "none"}, "notes_on_the_results": {"notes": ["In this method it is a semimetal, whose few free carriers depend on how the Fermi level is smeared. Their plasma energy comes out about 0.6 eV (0.3 along a, 0.8 along b and 0.5 along c), which is too rough to count as a value, and the plasmon gets none either.", "Up to 8 eV, the mean ε₂ of the transitions between bands has a local peak of 18 at 2.1 eV. It is already over 1 at 0.3 eV, the lowest energy that is looked at, so no onset is given.", "At 633 nm, depending on the polarisation, it reflects 45% along a, 44% along b and 51% along c, a contrast of 7 points.", "The absorption of a small sphere of it in water has no strong, clear peak between 0.5 and 5 eV, but rises to 47 μm² per μm³ by 5 eV. The sphere's plasmon needs ε₁ near −3.5 and a small ε₂.", "From 5.70 eV to 6.41 eV, ε₁ is negative for one polarisation and positive for another, and that is the widest of several such stretches. But to count as hyperbolic it has to be larger in size than ε₂ in both, and no such range is 0.05 eV wide. Within that stretch it comes nearest at 6.20 eV, where ε is 1.7 + 6.5i along a, 1.2 + 9.1i along b and −0.75 + 7.7i along c.", "The remaining notes are on the crystal's structure and ground state.", "The ground state's bands, in r²SCAN, touch or overlap only slightly, and that functional can close a real gap."]}, "run_times": {"this_property": ["Our DFT code, r²SCAN single point with independent-particle optics (12 atoms, 270 k-points, 107 empty bands): 58 min on 4 vCPUs (AMD EPYC)."]}}